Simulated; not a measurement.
{"formula": "Fe2Ni8In", "space_group": "C2/m", "property": "relaxed structure and formation energy", "method": {"name": "r²SCAN", "program": "dft", "known_error": "On magnetic metals in our tests, it missed measured formation enthalpies by 0.08 eV per atom and volumes by 2% on average. Its competing phases and elements may have used any of our builds. Put on one zero, their energies agreed within 0.13 meV per atom in nine of ten, but about one magnetic run in fifty ended in another state."}, "notes": ["A learned potential took the relaxation's first steps, and DFT finished it. No distortion of lower symmetry was looked for, except any that an order of spins or orbitals brings, so the crystal may be unstable against one.", "The hull is built from a list of measured and predicted phases of these elements, in the same method. Most of those were relaxed by a learned potential and then loosely by DFT, which in a few left the potential's cell as it was.", "In our tests the cohesive energies of 22 transition metals missed by 0.4 eV per atom on average, and a compound carries its elements' errors in proportion.", "The states at the Fermi level are averaged over about 0.1 eV.", "A label such as Ni1 counts that element's sites, in the structure's order.", "Our list of phases has no other structure of this formula, so none was compared.", "r²SCAN puts the magnetic metals Cr, Fe and Co too low in energy beside many of their compounds, so one that has been made can seem unstable, most of all where that element is among its competing phases. In our tests, the formation energies of CoSb, Co₂P, Zr₂Co, HfCo₂, FeGe, FeSi and Cr₃Si lay about 0.1 to 0.2 eV per atom above measured ones, but those of Pt's alloys with Cr or Fe (CrPt₃, FePt, FePt₃ and Fe₃Pt) lay about as far below.", "r²SCAN can give a metal moments that are too large, or that the real one lacks, and can choose the wrong order."], "structure": {"cell": {"a": 12.931, "b": 3.583, "c": 5.722, "beta": 106.09}, "sites": [["Fe", "4i", 0.2736, 0, 0.351], ["Ni", "4i", 0.095, 0, 0.469], ["Ni", "4i", 0.1852, 0, 0.9094], ["Ni", "4i", 0.354, 0, 0.7993], ["Ni", "4i", 0.4521, 0, 0.2879], ["In", "2a", 0, 0, 0]], "relaxed_in": "r²SCAN", "before_relaxation": {"source": "a calculated one from the Alexandria database", "space_group": "C2/m", "cell": {"a": 13.061, "b": 3.605, "c": 5.763, "beta": 105.56}, "sites": [["Fe", "4i", 0.273, 0, 0.3521], ["Ni", "4i", 0.0955, 0, 0.4683], ["Ni", "4i", 0.186, 0, 0.9084], ["Ni", "4i", 0.3544, 0, 0.7992], ["Ni", "4i", 0.4517, 0, 0.2881], ["In", "2a", 0, 0, 0]]}}, "values": {"formation_energy_eV_per_atom": -0.05, "energy_above_hull_meV_per_atom": 85, "cohesive_energy_eV_per_atom": 4.5, "band_gap_eV": 0.0, "states_at_fermi_level_per_eV_per_atom": 0.67, "unenhanced_sommerfeld_coefficient_mJ_per_K2_per_mol_of_atoms": 1.58, "density_g_per_cm3": 9.07, "volume_Å3_per_atom": 11.58, "magnetic_order": "ferromagnetic", "kind_of_order_is_decided_in_this_method": true, "net_moment_μB_per_formula_unit": 10.62, "dimensions_of_bonding": 3, "is_polar": false, "nearest_neighbours_Å": {"Ni–Ni": 2.4, "Fe–Ni": 2.43, "Ni–In": 2.59}, "neighbours": {"Fe": "10 Ni at 2.43 to 2.58 Å and 2 Fe at 2.66 Å [cuboctahedron]", "Ni1": "8 Ni at 2.45 to 2.58 Å, 3 Fe (2 at 2.49 and 1 at 2.58 Å) and 1 In at 2.62 Å [cuboctahedron]", "Ni2": "8 Ni at 2.43 to 2.59 Å, 3 Fe (1 at 2.47 and 2 at 2.48 Å) and 1 In at 2.59 Å [cuboctahedron]", "Ni3": "3 Fe (2 at 2.43 and 1 at 2.49 Å), 7 Ni at 2.43 to 2.73 Å and 2 In at 2.63 Å [cuboctahedron]", "Ni4": "9 Ni at 2.40 to 2.73 Å, 1 Fe at 2.43 Å and 2 In at 2.62 Å [cuboctahedron]", "In": "12 Ni (2 at 2.59, 6 at 2.62 and 4 at 2.63 Å) [cuboctahedron]"}, "shortest_distances_of_other_pairs_Å": {"Fe–In": 3.55, "In–In": 3.58}, "lowest_mixture_of_other_formulas": [{"formula": "FeNi3", "space_group": "Pm-3m", "share_of_atoms": 0.654, "formation_energy_eV_per_atom": -0.13, "structure_is_from": "the Materials Project"}, {"formula": "NiIn", "space_group": "P6/mmm", "share_of_atoms": 0.182, "formation_energy_eV_per_atom": -0.222, "structure_is_from": "the Materials Project"}, {"formula": "FeNi8", "space_group": "I4/mmm", "share_of_atoms": 0.164, "formation_energy_eV_per_atom": -0.06, "structure_is_from": "Alexandria"}], "energy_above_that_mixture_meV_per_atom": 85}, "notes_on_the_results": {"notes": ["The formation energy is relative to ferromagnetic bcc Fe, ferromagnetic fcc Ni and tetragonal In."]}, "run_times": {"relaxation_and_ground_state": ["The learned potential PET-OMat, first guess at the structure, which DFT may not use (11 atoms): 9 s on 4 vCPUs (AMD EPYC).", "r²SCAN single point, 2 runs (11 atoms): 19 s (392 k-points, light settings) and 41 s (80 k-points, spin-polarised) on 4 vCPUs (Intel Xeon).", "r²SCAN single point, 20 runs (spin-polarised): from 14 s (22 atoms, 216 k-points, light settings) to 63 s (22 atoms, 378 k-points) on 16 vCPUs, summing to 12 min.", "r²SCAN relaxation, 3 runs (spin-polarised): from 30 s (11 atoms, 336 k-points, 5 steps) to 63 s (11 atoms, 800 k-points, 4 steps) on 16 vCPUs, summing to 2.2 min.", "r²SCAN single point with band energies, 2 runs (11 atoms, 800 k-points, bands at 241 k-points, spin-polarised): 34 to 38 s each on 16 vCPUs.", "Together these used 4.1 vCPU-hours."]}}